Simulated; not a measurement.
{"formula": "K5SnBi3", "space_group": "P2_1/c", "property": "orbital make-up of the electronic states", "method": {"name": "r²SCAN+rVV10, with Löwdin's projections of the states", "program": "our DFT code", "known_error": "In our tests on 61 crystals, our DFT code and VASP agreed within 0.05 eV on a centre and 1 point on a share nine times in ten, but another choice of orbitals often changes a share by 10 to 60% of itself, and typically moves a centre by 0.1 eV, or by 0.3 for an early metal's d and 0.7 for a metal's p."}, "notes": ["Our DFT code projects the states on free atoms' orbitals, made orthogonal by Löwdin's method, and our own script averages over energy, so counts and shares are approximate.", "A shell's centre is the mean energy of the middle 80% of its filled states, over all its element's atoms, and its marks are the means around their 10% and 90% points. Its count includes its share of the bonds, so a formally empty shell has one too.", "Energies are from the valence-band top, and states are counted down to −17 eV. A shell may have gaps between its marks, so its centre is a mean and needn't be a level. Weight in a distant band can pull a mark far out, and the centre too.", "The shares of the highest filled and the lowest empty state are means over any states that are degenerate with them. Those within 0.3 eV can differ, since a flatter band nearby can outweigh that state.", "The rest of the states lies in shells that aren't named, such as most elements' outer s, or in no orbital, as between the atoms. At the lowest empty state it is so large that the named shells are a poor description. Most metals' empty p shells aren't projected on, so their neighbours' counts and shares take in part of that weight.", "These states are calculated without spin–orbit coupling, which would split Bi 6p and Sn 5p, and could mix or swap the make-up of the band edges.", "The remaining notes are on the crystal's structure and ground state.", "Without spin–orbit coupling, the gap in r²SCAN+rVV10 of a compound of Pb, Bi or Po can be far wider than the real one, as it is in PbTe and Bi₂Te₃.", "With spin–orbit coupling a gap in r²SCAN+rVV10 is usually too narrow, so it needn't be nearer the real one than the gap without."], "structure": {"cell": {"a": 10.039, "b": 8.74, "c": 19.103, "beta": 121.48}, "sites": [["K", "4e", 0.0017, 0.1823, 0.4223], ["K", "4e", 0.0594, 0.5015, 0.7565], ["K", "4e", 0.2966, 0.4995, 0.5886], ["K", "4e", 0.3158, 0.1645, 0.7396], ["K", "4e", 0.4103, 0.5163, 0.077], ["Sn", "4e", 0.3377, 0.6465, 0.4114], ["Bi", "4e", 0.0731, 0.7358, 0.9192], ["Bi", "4e", 0.3487, 0.7393, 0.2679], ["Bi", "4e", 0.3525, 0.1942, 0.9333]], "relaxed_in": "r²SCAN+rVV10", "starting_structure": "a measured one from the Crystallography Open Database"}, "values": {"filled_shells": {"K 3p": {"electrons_per_atom": 6.0, "centre_eV": -14.91, "lower_mark_eV": -15.0, "upper_mark_eV": -14.8}, "Sn 5s": {"electrons_per_atom": 1.4, "centre_eV": -7.16, "lower_mark_eV": -10.8, "upper_mark_eV": -6.2}, "Sn 5p": {"electrons_per_atom": 2.5, "centre_eV": null, "lower_mark_eV": null, "upper_mark_eV": -1.5}, "Bi 6s": {"electrons_per_atom": 1.8, "centre_eV": -10.02, "lower_mark_eV": -10.8, "upper_mark_eV": -7.8}, "Bi 6p": {"electrons_per_atom": 4.2, "centre_eV": -1.1, "lower_mark_eV": -3.3, "upper_mark_eV": -0.3}}, "shares_within_0.3_eV_of_the_valence_band_top_percent": {"Bi 6p": 94, "the rest": 5}, "shares_within_0.3_eV_of_the_conduction_band_bottom_percent": {"Bi 6p": 41, "Bi 6s": 13, "Sn 5s": 8, "Sn 5p": 1, "the rest": 38}, "shares_of_the_highest_filled_state_percent": {"Bi 6p": 96, "the rest": 4}, "shares_of_the_lowest_empty_state_percent": {"Bi 6p": 26, "Bi 6s": 17, "Sn 5s": 6, "the rest": 50}}, "ground_state": {"method": "r²SCAN+rVV10", "program": "our DFT code", "energy_above_hull_meV_per_atom": 7, "magnetic_order": "none"}, "notes_on_the_results": {"notes": ["Part of Sn 5p lies far down, among the s bands, which pull its lower mark down to −9.4 eV, and can pull its centre too, which comes out at −2.93 eV, so neither is given as a value.", "The highest energy at which K 3p holds most of the states is −14.76 eV, and the next band begins 3.65 eV above that."]}, "run_times": {"this_property": ["Our DFT code, r²SCAN+rVV10 single point with density of states (36 atoms, 36 k-points, 168-point k-mesh for the density of states): 6.1 min on 16 vCPUs (AMD EPYC)."]}}